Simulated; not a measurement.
{"formula": "LuTaO4", "space_group": "P2/c", "property": "Seebeck coefficient against doping and temperature", "of": {"carriers": "holes"}, "method": {"name": "Boltzmann equation at a constant relaxation time, on HSE06's bands with spin–orbit coupling, as our own script fitted them to its levels and r²SCAN's", "program": "The DFT code and BoltzTraP2 26.3.1", "known_error": "In our only tests with gaps over 1 eV in r²SCAN, on three oxides and TiCoSb, whose gaps reach 2.2 eV, it fell short of all 14 measured coefficients, typically by a third."}, "notes": ["BoltzTraP2 interpolated the bands from 257 k-points that symmetry leaves distinct, and misses further points near the edges by about 2 meV.", "Each mass is that of one parabolic band with as many holes and the same conductivity or Seebeck coefficient.", "The values without an axis are for grains of all orientations side by side. In so low a symmetry the axes are the conductivity's principal ones, which are found anew at each doping and temperature.", "While one sign of carrier conducts, the coefficient depends on how the relaxation time changes with energy, and not on its length. The second set of values has scattering in proportion to the density of states, which in doped crystals missed measurements by more, nearly always falling short, and sometimes had the wrong sign.", "Doping only moves the Fermi level in the static crystal's bands, which is crude at 10²¹ per cm³. Phonon drag and polarons are left out, and whether the crystal can be so doped or so heated isn't calculated.", "The remaining notes are on the crystal's structure and ground state.", "In a wide-gap oxide of Ti, V, Nb, Ta, Mo or W, the gap in r²SCAN is typically 0 to 15% below the measured edge of absorption, by our tests.", "With spin–orbit coupling a gap in r²SCAN is usually too narrow, so it needn't be nearer the real one than the gap without."], "caution": "Some of these results are doubtful; see the notes after them.", "structure": {"cell": {"a": 5.054, "b": 5.428, "c": 5.232, "beta": 96.04}, "sites": [["Lu", "2e", 0, 0.2309, 0.25], ["Ta", "2f", 0.5, 0.6967, 0.25], ["O", "4g", 0.2476, 0.0833, 0.595], ["O", "4g", 0.267, 0.4326, -0.0008]], "relaxed_in": "r²SCAN", "starting_structure": "a calculated one from the Materials Project"}, "values": {"net_doping_per_cm3": [1e+18, 1e+19, 1e+20, 1e+21], "seebeck_coefficient_microvolt_per_K": {"300 K": [614, 417, 231, 113], "600 K": [757, 559, 365, 196], "900 K": [836, 637, 440, 254]}, "seebeck_coefficient_with_scattering_by_density_of_states_microvolt_per_K": {"300 K": [536, 338, 151, 30], "600 K": [646, 448, 254, 89], "900 K": [724, 526, 329, 148]}, "seebeck_coefficient_by_axis_microvolt_per_K": {"best conducting": {"300 K": [615, 418, 229, 95], "600 K": [737, 539, 344, 172], "900 K": [814, 616, 419, 234]}, "second": {"300 K": [615, 418, 234, 124], "600 K": [768, 571, 377, 207], "900 K": [848, 650, 453, 265]}, "third": {"300 K": [609, 412, 231, 139], "600 K": [784, 586, 393, 224], "900 K": [856, 658, 460, 270]}}, "conductivity_over_relaxation_time_1e18_per_ohm_m_s": {"300 K": [0.012, 0.12, 1.1, 9.3], "600 K": [0.0091, 0.091, 0.9, 8.1], "900 K": [0.0072, 0.072, 0.72, 6.7]}, "conductivity_over_relaxation_time_by_axis_1e18_per_ohm_m_s": {"best conducting": {"300 K": [0.018, 0.18, 1.7, 13], "600 K": [0.013, 0.13, 1.2, 10], "900 K": [0.009, 0.09, 0.89, 8.0]}, "second": {"300 K": [0.012, 0.11, 1.1, 9.6], "600 K": [0.0094, 0.094, 0.93, 8.7], "900 K": [0.0079, 0.079, 0.79, 7.5]}, "third": {"300 K": [0.0062, 0.062, 0.58, 5.0], "600 K": [0.0053, 0.053, 0.53, 5.1], "900 K": [0.0048, 0.048, 0.47, 4.6]}}, "fermi_level_below_the_valence_band_top_eV": {"300 K": [-0.12, -0.06, 0.01, 0.11], "600 K": [-0.31, -0.19, -0.07, 0.07], "900 K": [-0.54, -0.36, -0.18, 0.01]}, "conductivity_mass_in_electron_masses": {"300 K": [2.4, 2.4, 2.5, 3.0], "600 K": [3.1, 3.1, 3.1, 3.5], "900 K": [3.9, 3.9, 3.9, 4.2]}, "seebeck_mass_in_electron_masses": {"300 K": [2.5, 2.6, 2.7, 4.2], "600 K": [3.9, 3.9, 4.0, 4.6], "900 K": [4.7, 4.7, 4.8, 5.0]}, "highest_power_factor_over_relaxation_time_1e10_W_per_m_K2_s": {"300 K": 12, "600 K": 31, "900 K": 43}, "doping_at_that_power_factor_per_cm3": {"300 K": 1e+21, "600 K": 1e+21, "900 K": 1e+21}, "seebeck_coefficient_at_that_power_factor_microvolt_per_K": {"300 K": 113, "600 K": 196, "900 K": 254}, "gap_of_these_bands_eV": 5.75}, "ground_state": {"method": "r²SCAN", "program": "dft", "energy_above_hull_meV_per_atom": 0, "magnetic_order": "none"}, "notes_on_the_results": {"notes": ["The bands are r²SCAN's, corrected by a fit to HSE06's own levels at 68 k-points. Near the edges the fit misses a point that is left out of it by about 18 meV, on average.", "The bands have a gap of 5.75 eV, against a gap of 4.54 eV in r²SCAN with spin–orbit coupling.", "Within 0.3 eV of their top, the valence bands have maxima at Γ (one valley), at Γ (one valley, 0.10 eV lower), at a point near k = (0.28, 0.5, −0.19) (2 valleys, 0.20 eV lower) and at Γ (one valley, 0.29 eV lower). Here k is in the reciprocal axes of the conventional cell. Near the valence band's top the fit misses one of HSE06's own levels by 53 meV, so a valley there may be only the fit's, and the holes' masses and coefficients may be well off. Valleys with a barrier of under 15 meV between them count as one.", "The highest power factor is sought among the dopings of 10¹⁷ to 10²¹ per cm³ that give the coefficient the carriers' own sign, and leave the Fermi level within 0.5 eV of the gap. At 300, 600 and 900 K it is still rising at one of those limits."]}, "run_times": {"this_property": ["r²SCAN+SOC single point with band energies, 6 runs (12 atoms, 72 k-points): from 17 s (bands at 12 k-points) to 75 s (bands at 87 k-points) on 16 vCPUs, summing to 4.0 min.", "Gaussian-process model of a hybrid's correction to the bands, 5 runs: 2 to 4 s each on 4 vCPUs (AMD EPYC), summing to 14 s.", "HSE06+SOC single point with band energies, 4 runs (12 atoms, 36 k-points, light settings): from 4.0 min (bands at 12 k-points) to 5.4 min (bands at 18 k-points) on 16 vCPUs (AMD EPYC), summing to 18 min.", "BoltzTraP2, band interpolation and Boltzmann transport (12 atoms, 12 bands, 257 irreducible k-points): 12 s on 4 vCPUs (AMD EPYC).", "BoltzTraP2, band interpolation and search for valleys (12 atoms, 12 bands, 257 irreducible k-points): 5 s on 4 vCPUs (AMD EPYC).", "Together these used 6.0 vCPU-hours."]}}